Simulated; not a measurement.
{"formula": "La2MgAlN", "space_group": "P4/mmm", "property": "Bader charges", "method": {"name": "r²SCAN, with Bader's analysis of the density", "program": "our DFT code", "known_error": "In our tests on over 100 crystals, our DFT code's and VASP's mean charges of an element differed by 0.01 e in the median, and by about 0.3 e at most, in perchlorates, where our DFT code's match a calculation with all the electrons."}, "notes": ["A Bader charge is not an oxidation state: in a salt it's usually smaller, and in an alloy it also counts how the atoms share the space.", "Our own script averages the atoms' charges, and gives any maximum of the density on a bond between two like atoms of a non-metal or metalloid to those atoms.", "Electrons between the atoms, as in an electride, count as an atom's unless the density has a maximum there."], "structure": {"cell": {"a": 5.149, "c": 4.388}, "sites": [["La", "2e", 0, 0.5, 0.5], ["Mg", "1a", 0, 0, 0], ["Al", "1c", 0.5, 0.5, 0], ["N", "1b", 0, 0, 0.5]], "relaxed_in": "r²SCAN", "starting_structure": "a calculated one from the Alexandria database"}, "values": {"mean_charges_e": {"La": 1.34, "Mg": 1.44, "Al": -2.03, "N": -2.09}, "mean_basin_volumes_Å3": {"La": 24.2, "Mg": 8.4, "Al": 41.6, "N": 18.0}}, "ground_state": {"method": "r²SCAN", "program": "our DFT code", "energy_above_hull_meV_per_atom": 92, "magnetic_order": "none"}, "run_times": {"this_property": ["Our DFT code, r²SCAN single point with Bader charges (5 atoms, 768 k-points): 24 s on 4 vCPUs (Intel Xeon)."]}}